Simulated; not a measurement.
{"film": "RuSi", "face": "CsCl-type RuSi(110)", "precursor": "Ru(Me-amd)2(CO)2", "co_reactants": ["SiCl4", "H2"], "abbreviations": {"HMe-amd": "N,N'-dimethylacetamidine, C4H10N2", "Me-amd": "N,N'-dimethylacetamidinate, C4H9N2"}, "about": "A calculated cycle of thermal atomic layer deposition (ALD), in growth on one face of the film itself, so it says nothing of nucleation on another material. Its values are calculated, and use a measurement only where they say so. The precursor and the process may never have been tried, and volatility wasn't calculated. * marks an adsorbed species, (g) a gas and (s) a solid. Formulas show which atoms are joined, and no multiple bonds.", "caveat": "In rev-vdW-DF2's tests of this slab with Cl, CO and an adatom, a finer k-mesh than the energies' moved an energy of adsorption by up to 0.03 eV (1.5%), a wider cell (where the site was the same) by 0.02 eV (1.1%), and more held layers by 0.04 eV (2.2%), where the percentages are of those energies' mean size. The film is taken to be this form of the crystal, though it may grow in another, or be amorphous.", "series": ["Thermal ALD on CsCl-type RuSi(110) with SiCl4 and then H2, in which the metal's precursor changes", "Thermal ALD on CsCl-type RuSi(110) from Ru(Me-amd)2(CO)2, in which the co-reactant changes", "Thermal ALD from Ru(Me-amd)2(CO)2 and SiCl4 and then H2, in which the film or its face changes"], "conditions": "Ru(Me-amd)2(CO)2 at 10 Pa for 2 s, then SiCl4 at 100 Pa for 10 s, then H2 at 100 Pa for 10 s, each followed by 5 s in vacuum.", "method": {"slab": "The slab was cut from the crystal at rev-vdW-DF2's lattice (a = 2.931 Å), and is 6.3 Å thick, with its lowest 50% of atoms held and Ru and Si outermost. In rev-vdW-DF2 it had the lowest surface energy of 8 endings of 5 low-index faces that aren't polar, each in its smallest cell, at chemical potentials midway between those of the film's equilibria with its two neighbouring solids.", "dft": "Plane-wave PAW DFT in our DFT code. Each adsorbed fragment and each step was calculated alone on a slab about 11 to 14 Å wide. Learned potentials proposed poses and paths, and rev-vdW-DF2 gave the structures and the adsorbates' harmonic vibrations. r²SCAN+rVV10, optB88-vdW and RPBE are single points on those. optB88-vdW is close kin to rev-vdW-DF2, so their agreement shows little. RPBE has no dispersion, and can leave a molecule unbound on those structures, which acts as a false barrier to its landing, so its kinetics means little for bulky precursors.", "network": "The steps were listed by rule: the loss of each ligand, the scissions of small fragments, chosen transfers of H and of ligands, and the ways to volatile products. A step outside that list may be faster. A metal complex or silane that any of our cycles doses is taken only in the pose in which it lands, even where a step makes it on the face. Some have a form that is lower by 0.2 to about 2 eV, so such a step can be far too slow. A larger ligand breaks down only by the one or two routes that a rough search with the learned potential PET-MAD found easiest, and takes H in one order. That choice matters: for one Ru precursor, adding other cycles' carbon fragments cut the growth 7 to 600 times, and the precursor's own deposition thousands of times.", "rates": "Harmonic transition-state theory, on the adsorbates' own modes less a saddle's lowest, with those under 50 cm⁻¹ raised to that, and ideal gases with their full entropy. There's no tunnelling, and equivalent paths count once. Diffusion and a molecule's landing in its adsorbed state are assumed to have no barrier. An atom joins or leaves a solid, with no barrier, as a bare adatom. On a flat face a lone one usually lies well above the solid, so the last ligand may leave more easily at a real step or island. A metal atom can also do so with one of the face's O, as at a kink, and in a further run with one halogen. Either can give etching, which may or may not be real. Where DFT's layers of a compound film's own elements, or of Al or Zn, gather into islands, atoms also pass straight between those and the solids, which can speed etching as well as growth, though a step's values are a lone adatom's. Other atoms first have to leave theirs.", "simulation": "Our own mean-field rate equations, with 15 sites a nm² and nothing fitted to measurements, ran from the clean face for up to 100 cycles. Residues can go on building up for thousands, so even a growth that isn't marked as still changing may later fall, or stop. By-products never return, one with a metal, Si or B but no C or H leaves no faster than its vapour pressure in that functional allows (where it isn't also a reactant, and the calculated solids and 100 Pa of O2 can make it up; RPBE's is often many powers of ten above the others', and can give false etching), and the face keeps its structure. In a cycle, residues stay on top and block the face, and a solid that their chemical potentials favour is only noted. The precursor was also run by itself, on the steps that all its cycles on this face share, and once more with its metal's carbides, nitrides, oxides and phosphides free to grow and one atomic layer of the film within reach. Any carbon of its own can also become graphite, with no barrier, in a third such run, and in no other. In those three its own O, and its N except on a nitride, are crowded as its other fragments are. No other solid has a surface of its own, so the model can miss the growth of an oxide that ends a real window. The cycles ended sooner only where they repeated exactly, or were very slow to integrate. Any others are marked as still changing if their deposit varied by over 5% plus 0.005 atoms a nm² in the last 30, unless they swing. A swing's mean can depend on the time steps. The metal and each calculated compound of the film's two elements can grow, with no barrier to nucleation or to mixing, though a bare metal atom reaches a compound only through its pure solid, and one atomic layer of the earlier film can react in each cycle, or in the whole of a reactant's run by itself. Many windows rest on that depth. Si or B that nothing takes up stays adsorbed, so its dose limits itself by assumption. Bare foreign adatoms that are under 1e-20 a site name no solid, unless the face also holds islands of them, or bare carbon chains. A gas whose solids weren't calculated is assumed to have another halide's vapour pressure: RuCl3 takes RuI3's. In rev-vdW-DF2 at 300 °C, 37 pairs of one metal's like chlorides, bromides and iodides, of which at least one was under 100 Pa, differed by a mean 0.8 powers of ten (6% of the free energy of vaporisation), and Mo's and Rh's fluorides by up to 4.", "crowding": "A fragment's binding weakens as in DFT's layers of it, or of one with the same two or more atoms other than H, and steeply beyond the densest, which a small cell can make too sharp for a large ligand. Any other, and NH3, is raised by the layer's spreading pressure times its van der Waals footprint, and if it's volatile by at most its binding. Any attraction in DFT's layers is left out, unless single atoms gather into islands. A gas with a calculated vapour pressure counts as volatile above 1e-4 Pa, a sharp switch that can itself start or stop the growth. Only this cycle's own layers lend their curves, so another cycle on this face may crowd the same fragment differently. A molecule that may lie on top of the layer takes almost no room, so one that evaporates slowly can pile up past a layer. A metal complex's saddle is raised as its reactants are, and any other by the mean of its two sides. There are no hydrogen bonds between unlike species, so NH3 and H2O are hindered too much. In 5678 of our rev-vdW-DF2 calculations of a fragment or a saddle in a layer of another, made after this rule was chosen, the mean rise was 0.52 eV, and 0.80 eV by this rule, whose mean error was 0.50 eV (77% of the rises' mean size). 40% of those layers were of O, CO, Cl or F, and 75% on pure metals. A full layer can jam, since a step's products need their whole size in it, which can give a false lack of growth. Growth can be very sensitive to those sizes: making one residue 7% smaller cut one cycle's a hundredfold, and giving fragments that differ only in H their own sizes, in place of one, moved some onsets by over 200 K, in several functionals alike. The model also assumes that H crowds only H, that bare metal atoms crowd only each other, that a co-reactant's own O, N, halogen, Si, B, Al or Zn species crowd only each other (but for O beside a halide or oxide precursor), and that all the rest crowd each other. In DFT's layers those groups do crowd each other. The assumption stands in for a real layer's defects and for reactions on top of it, so the groups' amounts can add up to more than a real face holds. One further run has a single group. Where a layer was calculated in two cells, and its lone fragment binds more strongly in the wider one than in the narrower, that gain is left out, as is any smaller repulsion."}, "checks_against_measurements": ["This model missed our pass mark against published processes (70% of each outcome right, and temperatures within 50 K, better than guessing their median and 75% in order). So did an earlier version, whose cases guided its changes. It ran at its own doses, on flat faces, and is fitted to no case, but wasn't built blind to any. Growth counted, self-limited or not, at any temperature that the paper tried, unless one foreign solid stayed favoured. The figures are rev-vdW-DF2's. Its new cases are too few for a pass. Of 6 processes that grew the metal, it grew it in 3, but all of those are just old cases with one more dose. In 6 that grew an oxide or a nitride, it grew no metal, but nothing else either. For 7 precursors, its temperatures of decomposition were a mean 219 K from the published ones (42% of the absolute temperature; +162 K with its sign), or 120 K (23%; +40 K) if their carbon can become graphite, against 85 K for guessing their median. Many of the published ones are only upper bounds, and one is disputed. On the old cases, which are no test of the changes, it grew the metal in 19 of the 24 that did (RPBE in 4, and rev-vdW-DF2 in 2 if every adsorbate crowds every other), and wrongly in 3 of the 11 that didn't. It was off by 78 K (16%; +58 K) in 18 lowest reported temperatures of growth, against 47 K for guessing, and by 267 K (50%; +255 K) in 8 of decomposition, or 126 K (24%; +37 K) with graphite, against 86 K. Temperatures outside 50 to 650 °C count as those ends, and without graphite 9 of the 15 precursors didn't decompose below 650 °C. Most of the processes that grew the metal burn the ligands of Ru, Rh or Ir, and none confirms the model's growth from a chloride, or of a silicide or an aluminide.", "Against the tabulated enthalpies of 26 whole reactions of 12 precursors (halides, carbonyls and RuO₄), for each molecule of precursor, the mean absolute error was 1.57 eV (47% of the mean size) in rev-vdW-DF2, 1.59 (47%) in r²SCAN+rVV10, 1.94 (57%) in optB88-vdW and 1.76 (52%) in RPBE. Every one was too far uphill in every method, so the methods' spread doesn't show this error. VASP repeated three of them in all but RPBE, and was a further 0.05 to 0.36 eV uphill (2% to 13% of the error). In rev-vdW-DF2, 93 differences between them of over 0.3 eV (5.1 on average) were 15% off, and 95% had the right sign. So rev-vdW-DF2 missed our pass mark (0.5 eV and 15%). For 3 that burn two precursors' ligands, the mean absolute error was 5.53 eV (8.9% of the mean size) in rev-vdW-DF2, 4.46 (7.1%) in r²SCAN+rVV10, 5.67 (9.1%) in optB88-vdW and 4.88 (7.8%) in RPBE. So rev-vdW-DF2 missed our pass mark (the same).", "Against 15 barriers of small molecules on Ru, Rh, Ir and NiAl, derived from measurements (three are those of functionals that match molecular beams, one of them RPBE), the mean absolute error was 0.41 eV (46% of the mean size) in rev-vdW-DF2, 0.50 (55%) in r²SCAN+rVV10, 0.35 (39%) in optB88-vdW and 0.16 (18%) in RPBE. On average rev-vdW-DF2 put the 7 from the gas 0.56 eV (77%) too low, the 5 splittings on the surface 0.29 eV (31%) too low and the 3 recombinations 0.28 eV (22%) too high. In rev-vdW-DF2, 29 differences between them of over 0.2 eV (0.87 on average) were 58% off, and 86% had the right sign. So rev-vdW-DF2 missed our pass mark (0.2 eV and 25%, with differences under 50% off and 85% right in sign). RPBE met it. Trends between faces are barely tested. No measured case had a halogen, a precursor or a large ligand, or was on Mo or a silicide.", "Against 9 binding energies of H, O and small molecules on Ru, Rh and Ir, derived from measurements, the mean absolute error was 0.33 eV (29% of the mean size) in rev-vdW-DF2, 0.49 (43%) in r²SCAN+rVV10, 0.33 (29%) in optB88-vdW and 0.29 (25%) in RPBE. In rev-vdW-DF2, all of them were too strong. RPBE's error is mostly that of NH₃ and two alkanes, which it binds too weakly or not at all. In rev-vdW-DF2, 7 differences between them of over 0.2 eV (0.61 on average) were 25% off, and 100% had the right sign. So rev-vdW-DF2 missed our pass mark (0.2 eV and 25%, with differences under 50% off and 85% right in sign). Trends between faces are barely tested. No measured case had a halogen, a precursor or a large ligand, or was on Mo or a compound."], "this_network": {"fragments": 98, "steps": {"with a saddle": 154, "with no saddle on their lowest proposed path": 3, "with an estimated top": 4, "dropped, since a fragment of theirs falls apart by itself": 1}, "layers": 23}, "how_steps_are_given": "Each functional's list is the reaction energy and the barrier (electronic, in eV), and log10 of the rate constant per second at 200, 300 and 400 °C. All are for the bare face, and count from reactants that lie apart, so crowding changes them. A rate is the constant times each reactant's coverage, and a landing's is for one site at its dose's pressure. The bonds and the prefactor are rev-vdW-DF2's, and the prefactor goes with the electronic barrier at 300 °C. The lists of fastest steps rank only scissions, chosen transfers and desorption, and not additions or most other reverse steps, which may be faster.", "cycle": {"simulation": "rev-vdW-DF2's at 375 °C", "outcome": "self-limited growth", "its last cycle's balance for each Ru atom, to two figures, without traces but with side reactions, which an endless supply of gas can make huge": "Ru(Me-amd)2(CO)2(g) + 0.8 SiCl4(g) + 2 H2(g) → 0.14 Ru4Si3(s) + 0.0075 Ru5Si3(s) + 0.35 RuSi(s) + 0.048 Ru(s) + 0.84 CH3NCCH2(g) + 1.7 C2H4(g) + 0.29 C2H2(g) + 1.3 HCN(g) + 2 CO(g) + 3.2 HCl(g) + 1.8 NH3(g)", "route": "One closed route along that cycle's net flows, for one unit of Ru4Si3. Others run beside it, so its net reaction needn't be the balance.", "net": {"reaction": "4 Ru(Me-amd)2(CO)2(g) + 3 SiCl4(g) + 10 H2(g) → Ru4Si3(s) + 8 CH3NCCH2(g) + 4 C2H4(g) + 8 CO(g) + 12 HCl(g) + 8 NH3(g)", "electronic energy, and free energy at 200, 300 and 400 °C with each gas at 1 bar, in eV": {"rev-vdW-DF2": [25.03, 6.34, 2.66, -0.98], "r²SCAN+rVV10": [26.38, 7.69, 4.01, 0.37], "optB88-vdW": [26.09, 7.4, 3.72, 0.08], "RPBE": [18.09, -0.61, -4.28, -7.92]}, "agreement": "The functionals disagree on the sign at 300 °C, where they differ by up to 8.29 eV, or 226% of its mean size.", "by_other_methods": {"about": "Enthalpy at 298 K, partly from measurement. The gases and the solid's free atoms are in each method, in Gaussians, with rev-vdW-DF2's vibrations. The atoms condense by their elements' measured enthalpies of sublimation (CRC Handbook, 2000), and a compound forms from its elements in rev-vdW-DF2. It has no spin–orbit coupling, whose lowering of a heavy atom would put deposition further downhill. No rate or simulation uses it. Against the tabulated enthalpies of 12 reductions of gaseous halides and oxides by H₂, the mean absolute error was 0.46 eV (20% of the mean size) in ωB97M-V, 0.55 (23%) in ωB97M(2) and 0.35 (15%) in CCSD(T). So ωB97M-V missed our pass mark (0.5 eV and 15%). On the 26 reactions by which the slabs' methods were checked, the mean absolute error was 0.72 eV (21% of the mean size) in ωB97M-V, 0.85 (25%) in ωB97M(2) and 0.32 (9.4%) in CCSD(T). On the 3 that burn ligands, the mean absolute error was 1.68 eV (2.7% of the mean size) in ωB97M-V, 1.68 (2.7%) in ωB97M(2) and 0.32 (2.1%) in CCSD(T) (on the 1 that gave a value). No scored case had Rh or Ir.", "enthalpy_at_25_°C_eV": {"CCSD(T)": 20.76, "ωB97M-V": 19.17, "ωB97M(2)": 22.53}}}, "doses": [{"dose": "Ru(Me-amd)2(CO)2", "sum": "3 RuSi(s) + 4 Ru(Me-amd)2(CO)2(g) → Ru4Si3(s) + 3 Ru(s) + 8 CH3NCCH2(g) + 8 CO(g) + 16 H2(g) + 4 C2* + 8 N*", "steps": [{"step": "Ru(Me-amd)2(CO)2(g) → Ru(Me-amd)2(CO)2*", "times": "4", "rev-vdW-DF2": [-1.29, 0.0, 3.6, 3.6, 3.6], "r²SCAN+rVV10": [-1.52, 0.0, 3.6, 3.6, 3.6], "optB88-vdW": [-1.38, 0.0, 3.6, 3.6, 3.6], "RPBE": [1.22, 1.22, -19.2, -16.7, -15.0]}, {"step": "Ru(Me-amd)2(CO)2* → Ru(Me-amd)2(CO)* + CO*", "times": "4", "rev-vdW-DF2": [-2.53, 0.02, 12.3, 12.3, 12.4], "r²SCAN+rVV10": [-2.69, 0.01, 12.5, 12.5, 12.5], "optB88-vdW": [-2.39, 0.02, 12.3, 12.3, 12.4], "RPBE": [-1.85, 0.07, 11.8, 12.0, 12.0], "bonds_at_the_saddle": "Ru–C 2.35 Å", "log10_prefactor": 12.5}, {"step": "Ru(Me-amd)2(CO)* → Ru(Me-amd)(CO)* + Me-amd*", "times": "4", "rev-vdW-DF2": [-0.18, 0.62, 6.6, 7.8, 8.6], "r²SCAN+rVV10": [-0.27, 0.65, 6.2, 7.4, 8.3], "optB88-vdW": [-0.16, 0.55, 7.3, 8.3, 9.0], "RPBE": [-0.59, 0.52, 7.6, 8.6, 9.3], "bonds_at_the_saddle": "Ru–N 2.94 Å", "log10_prefactor": 13.2}, {"step": "Ru(Me-amd)(CO)* → Ru(CO)* + Me-amd*", "times": "4", "rev-vdW-DF2": [0.68, 0.83, 3.8, 5.3, 6.4], "r²SCAN+rVV10": [0.72, 0.93, 2.8, 4.5, 5.7], "optB88-vdW": [0.67, 0.79, 4.3, 5.7, 6.8], "RPBE": [0.41, 0.76, 4.6, 6.0, 7.0], "bonds_at_the_saddle": "Ru–N 3.05 Å", "log10_prefactor": 12.6}, {"step": "Me-amd* → CH3NC(CH3)NCH2* + H*", "times": "8", "rev-vdW-DF2": [0.39, 1.06, 3.1, 4.9, 6.1], "r²SCAN+rVV10": [0.54, 1.07, 3.0, 4.8, 6.1], "optB88-vdW": [0.35, 1.13, 2.4, 4.3, 5.6], "RPBE": [0.47, 1.17, 1.9, 3.9, 5.3], "bonds_at_the_saddle": "C–H 1.58 Å", "log10_prefactor": 14.2}, {"step": "CH3NC(CH3)NCH2* → CH3NC(CH3)NCH* + H*", "times": "8", "rev-vdW-DF2": [0.46, 0.76, 6.3, 7.5, 8.3], "r²SCAN+rVV10": [0.39, 0.68, 7.1, 8.2, 8.9], "optB88-vdW": [0.63, 0.94, 4.3, 5.9, 7.0], "RPBE": [0.71, 1.01, 3.6, 5.3, 6.5], "bonds_at_the_saddle": "C–H 1.61 Å", "log10_prefactor": 14.2}, {"step": "CH3NC(CH3)NCH* → CH3NC(CH3)N* + CH*", "times": "8", "rev-vdW-DF2": [0.14, 0.95, 3.2, 4.9, 6.1], "r²SCAN+rVV10": [0.04, 0.93, 3.5, 5.1, 6.3], "optB88-vdW": [0.11, 0.92, 3.5, 5.2, 6.4], "RPBE": [0.3, 1.06, 2.1, 4.0, 5.4], "bonds_at_the_saddle": "C–N 1.92 Å", "log10_prefactor": 13.3}, {"step": "CH3NC(CH3)N* → CH3CNCH3* + N*", "times": "8", "rev-vdW-DF2": [0.21, 0.54, 6.7, 7.6, 8.3], "r²SCAN+rVV10": [0.32, 0.67, 5.3, 6.5, 7.3], "optB88-vdW": [0.2, 0.45, 7.7, 8.5, 9.0], "RPBE": [0.23, 0.55, 6.6, 7.5, 8.2], "bonds_at_the_saddle": "C–N 1.94 Å", "log10_prefactor": 12.4}, {"step": "CH3CNCH3* → CH3NCCH2* + H*", "times": "8", "rev-vdW-DF2": [0.5, 0.92, 2.6, 4.0, 5.1], "r²SCAN+rVV10": [0.36, 0.85, 3.3, 4.6, 5.6], "optB88-vdW": [0.55, 1.0, 1.7, 3.3, 4.5], "RPBE": [0.92, 1.35, -2.0, 0.3, 1.9], "bonds_at_the_saddle": "C–H 1.65 Å", "log10_prefactor": 12.1}, {"step": "CH3NCCH2* → CH3NCCH2(g)", "times": "8", "rev-vdW-DF2": [1.86, 1.86, 0.3, 3.6, 5.9], "r²SCAN+rVV10": [2.09, 2.09, -2.1, 1.6, 4.2], "optB88-vdW": [1.8, 1.8, 0.9, 4.1, 6.3], "RPBE": [0.51, 0.51, 13.0, 13.1, 13.1], "log10_prefactor": 20.0}, {"step": "Ru(CO)* → Ru* + CO*", "times": "4", "rev-vdW-DF2": [0.25, 0.47, 7.4, 8.2, 8.8], "r²SCAN+rVV10": [0.13, 0.52, 6.9, 7.8, 8.5], "optB88-vdW": [0.26, 0.52, 6.9, 7.8, 8.5], "RPBE": [0.28, 0.7, 5.0, 6.3, 7.1], "bonds_at_the_saddle": "Ru–C 2.37 Å", "log10_prefactor": 12.4}, {"step": "4 RuSi(s) → Ru4Si3(s) + Si*", "times": "3/4", "reaction_energy_eV": {"rev-vdW-DF2": 1.35, "r²SCAN+rVV10": 1.62, "optB88-vdW": 1.16, "RPBE": 1.5}}, {"step": "CO* → CO(g)", "times": "8", "rev-vdW-DF2": [1.77, 1.77, -2.3, 0.8, 3.0], "r²SCAN+rVV10": [1.87, 1.87, -3.4, -0.1, 2.2], "optB88-vdW": [1.72, 1.72, -1.7, 1.3, 3.4], "RPBE": [1.4, 1.4, 1.7, 4.1, 5.7], "log10_prefactor": 16.4}, {"step": "CH* → C* + H*", "times": "8", "rev-vdW-DF2": [0.42, 1.08, 3.0, 4.8, 6.1], "r²SCAN+rVV10": [0.34, 1.17, 2.0, 4.0, 5.4], "optB88-vdW": [0.44, 1.0, 3.9, 5.5, 6.7], "RPBE": [0.61, 1.19, 1.8, 3.8, 5.2], "bonds_at_the_saddle": "C–H 1.75 Å", "log10_prefactor": 14.3}, {"step": "2 C* → C2*", "times": "4", "note": "Its top isn't a converged saddle, but is held where a learned potential's was.", "rev-vdW-DF2": [-0.04, 0.5, 2.7, 4.3], "r²SCAN+rVV10": [0.17, 1.46, -2.1, 0.6, 2.5], "optB88-vdW": [-0.14, 1.2, 0.7, 2.9, 4.4], "RPBE": [-0.55, 1.02, 2.6, 4.4, 5.7], "log10_prefactor": 13.4}, {"step": "2 H* → H2*", "times": "16", "rev-vdW-DF2": [0.1, 0.2, 10.9, 11.2, 11.5], "r²SCAN+rVV10": [0.07, 0.17, 11.2, 11.5, 11.7], "optB88-vdW": [0.12, 0.24, 10.4, 10.8, 11.2], "RPBE": [0.05, 0.16, 11.3, 11.6, 11.8], "bonds_at_the_saddle": "H–H 1.32 Å", "log10_prefactor": 12.9}, {"step": "H2* → H2(g)", "times": "16", "rev-vdW-DF2": [0.35, 0.35, 11.5, 12.1, 12.4], "r²SCAN+rVV10": [0.48, 0.48, 10.1, 10.9, 11.4], "optB88-vdW": [0.26, 0.26, 12.5, 12.8, 13.1], "RPBE": [0.13, 0.13, 13.0, 13.1, 13.1], "log10_prefactor": 15.1}, {"step": "Ru* → Ru(s)", "times": "4", "reaction_energy_eV": {"rev-vdW-DF2": -1.86, "r²SCAN+rVV10": -1.65, "optB88-vdW": -1.77, "RPBE": -1.63}}, {"step": "4/3 Ru(s) + Si* → 1/3 Ru4Si3(s)", "times": "3/4", "reaction_energy_eV": {"rev-vdW-DF2": -1.29, "r²SCAN+rVV10": -1.57, "RPBE": -1.47}}]}, {"dose": "SiCl4", "sum": "3 Ru(s) + 3 SiCl4(g) → 3 RuSi(s) + 12 Cl*", "steps": [{"step": "SiCl4(g) → SiCl4*", "times": "3", "rev-vdW-DF2": [-0.42, 0.0, 4.8, 4.8, 4.7], "r²SCAN+rVV10": [-0.52, 0.0, 4.8, 4.8, 4.7], "optB88-vdW": [-0.51, 0.0, 4.8, 4.8, 4.7], "RPBE": [0.4, 0.4, -2.8, -1.8, -1.0]}, {"step": "SiCl4* → SiCl3* + Cl*", "times": "3", "note": "Its top is the highest of several saddles.", "rev-vdW-DF2": [-1.08, 0.64, 5.7, 6.9, 7.7], "r²SCAN+rVV10": [-1.01, 0.72, 4.8, 6.1, 7.1], "optB88-vdW": [-0.97, 0.72, 4.8, 6.1, 7.0], "RPBE": [-0.61, 1.11, 0.7, 2.7, 4.1], "bonds_at_the_saddle": "Si–Cl 2.15 Å", "log10_prefactor": 12.5}, {"step": "SiCl3* → SiCl2* + Cl*", "times": "3", "rev-vdW-DF2": [0.38, 0.8, 4.7, 6.2, 7.2], "r²SCAN+rVV10": [0.47, 0.9, 3.7, 5.3, 6.5], "optB88-vdW": [0.44, 0.8, 4.7, 6.2, 7.3], "RPBE": [0.43, 0.81, 4.7, 6.2, 7.2], "bonds_at_the_saddle": "Si–Cl 4.38 Å", "log10_prefactor": 13.2}, {"step": "SiCl2* → SiCl* + Cl*", "times": "3", "rev-vdW-DF2": [0.42, 0.55, 6.7, 7.8, 8.5], "r²SCAN+rVV10": [0.42, 0.59, 6.4, 7.5, 8.2], "optB88-vdW": [0.49, 0.58, 6.4, 7.5, 8.2], "RPBE": [0.52, 0.65, 5.6, 6.9, 7.7], "bonds_at_the_saddle": "Si–Cl 2.58 Å", "log10_prefactor": 12.6}, {"step": "SiCl* → Cl* + Si*", "times": "3", "rev-vdW-DF2": [0.71, 0.82, 3.9, 5.4, 6.5], "r²SCAN+rVV10": [0.86, 0.99, 2.1, 4.0, 5.2], "optB88-vdW": [0.72, 0.79, 4.2, 5.7, 6.7], "RPBE": [1.0, 1.05, 1.4, 3.4, 4.7], "bonds_at_the_saddle": "Si–Cl 2.49 Å", "log10_prefactor": 12.6}, {"step": "Ru(s) + Si* → RuSi(s)", "times": "3", "reaction_energy_eV": {"rev-vdW-DF2": -1.31, "r²SCAN+rVV10": -1.58, "optB88-vdW": -1.2, "RPBE": -1.47}}]}, {"dose": "H2", "sum": "26 H2(g) + 4 C2* + 12 Cl* + 8 N* → 4 C2H4(g) + 12 HCl(g) + 8 NH3(g)", "steps": [{"step": "H2(g) → H2*", "times": "26", "rev-vdW-DF2": [-0.35, 0.0, 5.8, 5.7, 5.7], "r²SCAN+rVV10": [-0.48, 0.0, 5.8, 5.7, 5.7], "optB88-vdW": [-0.26, 0.0, 5.8, 5.7, 5.7], "RPBE": [-0.13, 0.0, 4.9, 4.8, 4.8]}, {"step": "H2* → 2 H*", "times": "26", "rev-vdW-DF2": [-0.1, 0.09, 12.7, 12.8, 12.8], "r²SCAN+rVV10": [-0.07, 0.09, 12.7, 12.8, 12.8], "optB88-vdW": [-0.12, 0.12, 12.4, 12.5, 12.6], "RPBE": [-0.05, 0.1, 12.6, 12.7, 12.8], "bonds_at_the_saddle": "H–H 1.32 Å", "log10_prefactor": 13.6}, {"step": "C2* + H* → CHC*", "times": "4", "rev-vdW-DF2": [-0.86, 0.71, 5.2, 6.5, 7.4], "r²SCAN+rVV10": [-0.96, 0.75, 4.8, 6.1, 7.1], "optB88-vdW": [-0.74, 0.66, 5.7, 6.9, 7.7], "RPBE": [-0.86, 0.74, 4.8, 6.2, 7.1], "bonds_at_the_saddle": "C–H 1.50 Å", "log10_prefactor": 12.7}, {"step": "CHC* + H* → CH2C*", "times": "4", "rev-vdW-DF2": [-0.85, 0.59, 6.3, 7.4, 8.2], "r²SCAN+rVV10": [-0.84, 0.6, 6.2, 7.3, 8.1], "optB88-vdW": [-0.92, 0.62, 5.9, 7.1, 7.9], "RPBE": [-0.91, 0.6, 6.2, 7.3, 8.1], "bonds_at_the_saddle": "C–H 1.62 Å", "log10_prefactor": 12.6}, {"step": "CH2C* + H* → CH2CH*", "times": "4", "rev-vdW-DF2": [-0.04, 0.21, 10.4, 10.8, 11.1], "r²SCAN+rVV10": [-0.1, 0.21, 10.5, 10.9, 11.1], "optB88-vdW": [-0.03, 0.25, 10.0, 10.4, 10.8], "RPBE": [-0.08, 0.21, 10.4, 10.8, 11.1], "bonds_at_the_saddle": "C–H 1.62 Å", "log10_prefactor": 12.7}, {"step": "CH2CH* + H* → C2H4*", "times": "4", "rev-vdW-DF2": [-0.3, 0.6, 6.5, 7.6, 8.5], "r²SCAN+rVV10": [-0.23, 0.73, 5.0, 6.5, 7.5], "optB88-vdW": [-0.39, 0.62, 6.3, 7.5, 8.3], "RPBE": [-0.57, 0.48, 7.8, 8.7, 9.4], "bonds_at_the_saddle": "C–H 1.70 Å", "log10_prefactor": 12.9}, {"step": "C2H4* → C2H4(g)", "times": "4", "rev-vdW-DF2": [0.98, 0.98, 6.7, 8.3, 9.5], "r²SCAN+rVV10": [1.08, 1.08, 5.6, 7.4, 8.7], "optB88-vdW": [0.92, 0.92, 7.3, 8.8, 9.9], "RPBE": [0.29, 0.29, 13.0, 13.1, 13.1], "log10_prefactor": 17.0}, {"step": "Cl* + H* → HCl*", "times": "12", "rev-vdW-DF2": [0.74, 0.8, 4.9, 6.3, 7.3], "r²SCAN+rVV10": [0.75, 0.88, 4.0, 5.6, 6.6], "optB88-vdW": [0.72, 0.8, 4.8, 6.2, 7.2], "RPBE": [0.59, 0.74, 5.5, 6.8, 7.7], "bonds_at_the_saddle": "Cl–H 1.51 Å", "log10_prefactor": 13.3}, {"step": "HCl* → HCl(g)", "times": "12", "rev-vdW-DF2": [0.25, 0.25, 11.9, 12.2, 12.4], "r²SCAN+rVV10": [0.33, 0.33, 11.1, 11.6, 11.9], "optB88-vdW": [0.25, 0.25, 11.9, 12.2, 12.4], "RPBE": [-0.18, 0.0, 13.0, 13.1, 13.1], "log10_prefactor": 14.5}, {"step": "H* + N* → NH*", "times": "8", "rev-vdW-DF2": [-0.61, 0.78, 4.8, 6.2, 7.2], "r²SCAN+rVV10": [-0.67, 0.83, 4.2, 5.8, 6.8], "optB88-vdW": [-0.62, 0.8, 4.6, 6.0, 7.1], "RPBE": [-0.66, 0.77, 4.9, 6.3, 7.3], "bonds_at_the_saddle": "N–H 1.55 Å", "log10_prefactor": 13.1}, {"step": "NH* + H* → NH2*", "times": "8", "rev-vdW-DF2": [0.02, 1.01, 2.2, 4.1, 5.4], "r²SCAN+rVV10": [0.07, 1.04, 1.9, 3.8, 5.2], "optB88-vdW": [-0.04, 1.05, 1.8, 3.7, 5.1], "RPBE": [-0.22, 0.99, 2.4, 4.2, 5.5], "bonds_at_the_saddle": "N–H 1.40 Å", "log10_prefactor": 13.0}, {"step": "NH2* + H* → NH3*", "times": "8", "rev-vdW-DF2": [-0.46, 0.98, 3.4, 5.1, 6.3], "r²SCAN+rVV10": [-0.5, 1.11, 1.9, 3.9, 5.3], "optB88-vdW": [-0.42, 0.95, 3.7, 5.4, 6.6], "RPBE": [-0.6, 0.87, 4.6, 6.1, 7.2], "bonds_at_the_saddle": "N–H 1.50 Å", "log10_prefactor": 13.7}, {"step": "NH3* → NH3(g)", "times": "8", "rev-vdW-DF2": [0.99, 0.99, 5.8, 7.4, 8.5], "r²SCAN+rVV10": [1.1, 1.1, 4.6, 6.4, 7.7], "optB88-vdW": [0.96, 0.96, 6.1, 7.6, 8.7], "RPBE": [0.51, 0.51, 10.9, 11.6, 12.1], "log10_prefactor": 16.1}]}]}, "competing_reactions": {"fastest_steps_of_each_reactant_and_ligand": {"Ru(Me-amd)2(CO)2*": [{"step": "Ru(Me-amd)2(CO)2* → Ru(Me-amd)2(CO)* + CO*", "values": "as above"}, {"step": "Ru(Me-amd)2(CO)2* → Ru(Me-amd)2(CO)2(g)", "rev-vdW-DF2": [1.29, 1.29, 9.1, 11.3, 12.9], "r²SCAN+rVV10": [1.52, 1.52, 6.7, 9.4, 11.2], "optB88-vdW": [1.38, 1.38, 8.1, 10.6, 12.2], "RPBE": [-1.22, 0.0, 13.0, 13.1, 13.1], "log10_prefactor": 22.7}, {"step": "Ru(Me-amd)2(CO)2* → Ru(Me-amd)(CO)2* + Me-amd*", "note": "Its top isn't a converged saddle, but is held where a learned potential's was.", "rev-vdW-DF2": [-2.64, 0.37, 8.1, 8.8, 9.3], "r²SCAN+rVV10": [-2.81, 0.31, 8.8, 9.3, 9.7], "optB88-vdW": [-2.46, 0.44, 7.4, 8.2, 8.8], "RPBE": [-2.26, 0.69, 4.7, 6.0, 6.9], "log10_prefactor": 12.0}], "SiCl4*": [{"step": "SiCl4* → SiCl4(g)", "rev-vdW-DF2": [0.42, 0.42, 11.8, 12.4, 12.8], "r²SCAN+rVV10": [0.52, 0.52, 10.7, 11.4, 11.9], "optB88-vdW": [0.51, 0.51, 10.8, 11.6, 12.1], "RPBE": [-0.4, 0.0, 13.0, 13.1, 13.1], "log10_prefactor": 16.0}, {"step": "SiCl4* → SiCl3* + Cl*", "values": "as above"}], "H2*": [{"step": "H2* → 2 H*", "values": "as above"}, {"step": "H2* → H2(g)", "values": "as above"}], "Me-amd*": [{"step": "Me-amd* → CH3NC(CH3)NCH2* + H*", "values": "as above"}, {"step": "Me-amd* → CH3CNCH3* + CH3N*", "rev-vdW-DF2": [-0.03, 1.31, -0.7, 1.6, 3.2], "r²SCAN+rVV10": [0.03, 1.29, -0.5, 1.8, 3.4], "optB88-vdW": [-0.03, 1.33, -0.9, 1.4, 3.1], "RPBE": [0.13, 1.72, -5.1, -2.0, 0.1], "bonds_at_the_saddle": "C–N 2.16 Å", "log10_prefactor": 13.1}], "CO*": [{"step": "CO* → CO(g)", "values": "as above"}, {"step": "CO* → C* + O*", "rev-vdW-DF2": [0.97, 2.82, -17.4, -12.3, -8.6], "r²SCAN+rVV10": [0.8, 2.87, -17.9, -12.6, -9.0], "optB88-vdW": [0.95, 2.78, -16.9, -11.9, -8.3], "RPBE": [1.68, 3.33, -22.9, -16.8, -12.5], "bonds_at_the_saddle": "C–O 1.84 Å", "log10_prefactor": 12.5}]}, "the_precursor_alone": {"about": "One dose and purge of the precursor on the clean face at 400 °C, in rev-vdW-DF2's simulation.", "gases_given_off_less_taken_up_per_nm2": {"H2(g)": 8.6, "CO(g)": 3.0, "HCN(g)": 1.9, "Ru(Me-amd)2(CO)2(g)": -1.5, "CH3NCCH2(g)": 1.4, "C2H2(g)": 0.39, "CH3CHNCH3(g)": 0.032}, "left_on_each_nm2": {"N*": 2.6, "C2*": 2.5}, "one_of_its_routes": "3 RuSi(s) + Ru(Me-amd)2(CO)2(g) → Ru4Si3(s) + 2 CH3NCCH2(g) + 2 CO(g) + 4 H2(g) + C2* + 2 N*", "steps": [{"step": "Ru(Me-amd)2(CO)2(g) → Ru(Me-amd)2(CO)2*", "values": "as above"}, {"step": "Ru(Me-amd)2(CO)2* → Ru(Me-amd)2(CO)* + CO*", "values": "as above"}, {"step": "Ru(Me-amd)2(CO)* → Ru(Me-amd)(CO)* + Me-amd*", "values": "as above"}, {"step": "Ru(Me-amd)(CO)* → Ru(CO)* + Me-amd*", "values": "as above"}, {"step": "Me-amd* → CH3NC(CH3)NCH2* + H*", "times": "2", "values": "as above"}, {"step": "CH3NC(CH3)NCH2* → CH3NC(CH3)NCH* + H*", "times": "2", "values": "as above"}, {"step": "CH3NC(CH3)NCH* → CH3NC(CH3)N* + CH*", "times": "2", "values": "as above"}, {"step": "CH3NC(CH3)N* → CH3CNCH3* + N*", "times": "2", "values": "as above"}, {"step": "CH3CNCH3* → CH3NCCH2* + H*", "times": "2", "values": "as above"}, {"step": "CH3NCCH2* → CH3NCCH2(g)", "times": "2", "values": "as above"}, {"step": "Ru(CO)* → Ru* + CO*", "values": "as above"}, {"step": "CO* → CO(g)", "times": "2", "values": "as above"}, {"step": "CH* → C* + H*", "times": "2", "values": "as above"}, {"step": "2 C* → C2*", "values": "as above"}, {"step": "2 H* → H2*", "times": "4", "values": "as above"}, {"step": "H2* → H2(g)", "times": "4", "values": "as above"}, {"step": "Ru* → Ru(s)", "values": "as above"}, {"step": "4 RuSi(s) → Ru4Si3(s) + Si*", "times": "3/4", "values": "as above"}, {"step": "4/3 Ru(s) + Si* → 1/3 Ru4Si3(s)", "times": "3/4", "values": "as above"}]}, "by_thermodynamics": {"about": "Each reactant's most favourable overall reaction by itself or with the film, whatever its rate, among the calculated solids and this network's gases, by rev-vdW-DF2's free energy at 300 °C.", "Ru(Me-amd)2(CO)2": {"reaction": "4 RuSi(s) + Ru(Me-amd)2(CO)2(g) → Si3N4(s) + SiO2(s) + 5 Ru(s) + 11/2 C(s) + 9/2 CH4(g)", "electronic energy, and free energy at 200, 300 and 400 °C with each gas at 1 bar, in eV": {"rev-vdW-DF2": [-11.86, -13.18, -13.38, -13.58], "r²SCAN+rVV10": [-12.8, -14.13, -14.33, -14.52], "optB88-vdW": [-13.08, -14.4, -14.61, -14.8], "RPBE": [-9.38, -10.7, -10.91, -11.1]}, "agreement": "The functionals agree on the sign at 300 °C, where they differ by up to 3.70 eV, or 28% of its mean size."}, "SiCl4": "none", "H2": "none"}, "decomposition_in_the_gas": {"method": "Single points in Gaussian bases in our DFT code, on PBE0-D3(BJ) structures, for the single steps that a search with the learned potential OrbMol-v2 found likeliest. Saddles have transition-state theory's rates, and bonds that break without one a ceiling, from rejoining at every collision. The rates are for 10 Pa of the vapour in 100 Pa of N2, and are forward ones alone, so less is lost where the products rejoin. Surfaces, chains and routes of several steps aren't counted, and can be far faster. Against 5 measured rates of silanes' and aluminium alkyls' eliminations at high pressure, the rates were off by a mean factor of 18.1 in ωB97M-V, 19.8 in PBE0-D3(BJ) and 86.0 in r²SCAN-D4. As free-energy barriers, in ωB97M-V, 8 differences between them of over 0.2 eV (0.68 on average) were 29% off, and 100% had the right sign. So ωB97M-V missed our pass mark (tenfold, with differences under 50% off and 85% right in sign). No transition metal's rate was checked, nor the slowing at low pressure. These rates aren't in the simulation.", "Ru(Me-amd)2(CO)2": {"fastest_at_400_°C": "Ru(Me-amd)2(CO)2 → Ru(Me-amd)2(CO) + CO", "log10 of a ceiling on the calculated channels' forward rate per second at 200, 300 and 400 °C": {"ωB97M-V": [0.5, 3.6, 5.7], "PBE0-D3(BJ)": [-1.7, 1.6, 4.0], "r²SCAN-D4": [-1.7, 2.1, 3.8], "ωB97M(2)": [-1.5, 2.0, 4.4], "CCSD(T)": [-0.5, 2.7, 5.0]}}, "SiCl4": {"fastest_at_400_°C": "SiCl4 → SiCl3 + Cl", "log10 of a ceiling on the calculated channels' forward rate per second at 200, 300 and 400 °C": {"ωB97M-V": [-33.7, -25.2, -19.3], "PBE0-D3(BJ)": [-31.8, -23.6, -18.0], "r²SCAN-D4": [-31.6, -23.5, -17.9], "ωB97M(2)": [-33.3, -24.9, -19.1], "CCSD(T)": [-32.7, -24.4, -18.6]}}, "H2": {"fastest_at_400_°C": "H2 → 2 H", "log10 of a ceiling on the calculated channels' forward rate per second at 200, 300 and 400 °C": {"ωB97M-V": [-39.8, -31.6, -25.8], "PBE0-D3(BJ)": [-38.0, -30.1, -24.5], "r²SCAN-D4": [-39.4, -31.3, -25.6], "ωB97M(2)": [-39.8, -31.6, -25.8], "CCSD(T)": [-40.2, -31.9, -26.1]}}}}, "simulated_growth": {"about": "Simulated every 25 °C. Growth is the metal's atoms a nm² in the last cycle, and counts from 0.15. It's unlimited, as in chemical vapour deposition, if it's over 30 or if a dose of the precursor by itself still deposits over a quarter as much after 200 to 1,900 s of it, on the shared steps, which lack any traps or routes that this cycle's add. That deposit may then still be changing, by tenfold or more. What one reactant deposits otherwise is named at about that share, and etching is a net loss of the metal. Such rates assume an endless supply of gas. Self-limited growth needn't be saturated, since the cycle may clear the residues that stop a reactant by itself. A window is where growth is self-limited, the metal's share of the deposit is within 9 at.% of the film's, the precursor doesn't go on depositing with its residues, and no foreign solid is named. One is named only if it's favoured at the end of every dose (in unlimited growth, of the precursor's), among the elements and the incomplete set of compounds, nearly all binary, that were calculated. The face also has to hold over one atom a nm² of each of its foreign elements, even if only in whole ligands, so a solid may be favoured within a window too. Of several, the one that gains most for each of its atoms is named, though another may be more stable. Where the cycles swing, and no solid passes that test in all of them, one that passes it in over half of them is named. All four functionals put every checked deposition from a halide, a carbonyl or RuO4 too far uphill, by about half of its enthalpy's mean size, so a lack of growth, or etching, may be false even where they agree.", "doubt": "At 375 °C in rev-vdW-DF2; 400 °C in optB88-vdW the deposit's ratio of Si to Ru is over an eighth off 1, so some or all of it is another silicide or the metal, though it counts as RuSi. Any metal from the precursor by itself grows at this compound face's rates, though it would soon cover the face, so such growth may be false. The precursor's carbon has no sink in the model's main runs, so any that stays shuts the face, and limits the growth by assumption. A lack of deposition by the precursor alone, or a window's upper end, is therefore no sign that it's stable. In the other limit, if its carbon can also become graphite with no barrier, which may be too easy, the precursor alone first goes on depositing at 425 °C in rev-vdW-DF2. Only bare C atoms and chains become graphite, so any other fragments can jam the face, and delay that by over 100 K. In rev-vdW-DF2 at 375 °C more of the metal goes into Ru4Si3 than into RuSi. It counts as the film because the whole deposit is within 9 at.% of its composition. At 200 °C in rev-vdW-DF2; 200 to 225 °C in r²SCAN+rVV10; 200 to 225 °C in optB88-vdW the cycles don't settle, but swing, and their mean is given. Such swings need the model's uniform layer, and may not be real. Near or below the simulated amounts of NH* and N*, DFT's layers rebuild the face or react, so their saturation is unsure, and a real face may go on reacting. Whether rev-vdW-DF2 has a window rests on which adsorbates are assumed to crowd each other.", "rev-vdW-DF2": {"°C": [100, 150, 200, 250, 300, 350, 400], "Ru in a cycle": [0.016, 0.023, 0.13, 0.43, 0.88, 1.3, 1.5], "Si in a cycle": [0.017, 0.035, 0.2, 0.65, 1.3, 1.2, 1.0], "Ru from the precursor alone, with no sink for its carbon": [0.02, 0.0058, 0, 0.0084, 0.015, 0.029, 0.21], "Ru from the precursor alone, if its residues can form solids, and its carbon graphite, with no barrier": [0.02, 0.0059, 0.008, 0, 0, 0.012, 0.11], "still_changing_in_the_last_cycle": "100 to 125 °C", "earlier_cycles_that_did_grow_where_the_last_doesn't,_if_ten_or_more": {"125 °C": 13, "150 °C": 11, "175 °C": 11}, "where_the_layer_swings_from_cycle_to_cycle_so_that_the_last_ones'_mean_is_given": "200 °C", "C left in broken ligands by its first dose": [4.6, 7.1, 4.8, 5.2, 5.4, 5.3, 5.1], "at_200_°C_where_the_cycles_give_no_growth": {"left_on_each_nm2": {"N*": 6.9, "Si*": 4.4, "NH*": 1.2, "SiCl*": 0.96}}}, "r²SCAN+rVV10": {"°C": [100, 150, 200, 250, 300, 350, 400], "Ru in a cycle": [0.013, 0.0078, 0.021, 0.11, 0.34, 0.77, 1.3], "Si in a cycle": [0, 0.012, 0.032, 0.17, 0.51, 1.2, 1.1], "Ru from the precursor alone, with no sink for its carbon": [0, 0, 0, 0.0079, 0.018, 0.013, 0.022], "Ru from the precursor alone, if its residues can form solids, and its carbon graphite, with no barrier": [0, 0, 0, 0.017, 0, 0, 0.011], "still_changing_in_the_last_cycle": "125 to 175 °C", "earlier_cycles_that_did_grow_where_the_last_doesn't,_if_ten_or_more": {"125 °C": 14, "150 °C": 11, "250 °C": 21}, "where_the_layer_swings_from_cycle_to_cycle_so_that_the_last_ones'_mean_is_given": "200 to 225 °C", "C left in broken ligands by its first dose": [4.5, 6.8, 6.5, 4.8, 5.1, 5.0, 4.5], "at_250_°C_where_the_cycles_give_no_growth": {"left_on_each_nm2": {"Si*": 8.1, "N*": 7.5, "NH*": 0.84, "SiCl*": 0.64}, "most_limiting_step": "NH2* + H* → NH3*, in the dose and purge of H2. Its barrier on the bare face is 1.11 eV. Made ten times faster both ways, it raises the growth a few cycles later from 0.11 to 0.81, the most of 34 tried that pile up no residue. Over the last 20 of 200 more cycles the mean growth is 0.78 with that haste, and 0.11 without."}}, "optB88-vdW": {"°C": [100, 150, 200, 250, 300, 350, 400], "Ru in a cycle": [0, 0.0087, 0.12, 0.53, 1.3, 1.7, 1.8], "Si in a cycle": [0.0078, 0.013, 0.18, 0.8, 1.9, 1.9, 1.2], "Ru from the precursor alone, with no sink for its carbon": [0.027, 0.012, 0.013, 0.0098, 0.0059, 0.016, 0.097], "Ru from the precursor alone, if its residues can form solids, and its carbon graphite, with no barrier": [0.028, 0.018, 0.012, 0.011, 0.0064, 0, 0.076], "still_changing_in_the_last_cycle": "150 °C", "earlier_cycles_that_did_grow_where_the_last_doesn't,_if_ten_or_more": {"100 °C": 13}, "where_the_layer_swings_from_cycle_to_cycle_so_that_the_last_ones'_mean_is_given": "200 to 225 °C", "C left in broken ligands by its first dose": [4.6, 8.1, 5.0, 4.3, 4.3, 4.7, 4.8], "at_200_°C_where_the_cycles_give_no_growth": {"left_on_each_nm2": {"N*": 6.3, "NH*": 2.1, "SiCl2*": 1.1, "Si*": 1.1}}}, "RPBE": {"°C": [100, 150, 200, 250, 300, 350, 400], "Ru in a cycle": [0, 0, 0, 0, 0, 0, 0], "Si in a cycle": [0, 0, 0, 0, 0, 0, 0], "Ru from the precursor alone, with no sink for its carbon": [0, 0, 0, 0, 0, 0, 0], "Ru from the precursor alone, if its residues can form solids, and its carbon graphite, with no barrier": [0, 0, 0, 0, 0, 0, 0], "C left in broken ligands by its first dose": [0, 0, 0, 0, 0, 0, 0], "at_400_°C_where_the_cycles_give_no_growth": {"left_on_each_nm2": {}}}, "rev-vdW-DF2, if every adsorbate crowds every other": {"50 to 250 °C": "no growth of RuSi, with solid Si3N4 favoured", "275 to 350 °C": "self-limited growth, off the film's composition, with solid Si3N4 favoured", "375 to 400 °C": "self-limited growth, off the film's composition", "425 to 450 °C": "unlimited growth, off the film's composition, with solid C favoured", "475 to 550 °C": "unlimited growth, off the film's composition, with solid C favoured; the precursor by itself deposits more if its residues can form RuC (which is unstable to its elements at 300 °C, and so stands for an impure film)", "575 to 650 °C": "unlimited growth, off the film's composition, with solid C favoured"}, "rev-vdW-DF2, if a metal atom can join or leave the film with one halogen, as at a kink": {"50 to 200 °C": "no growth of RuSi, with solid Si3N4 favoured", "225 to 325 °C": "self-limited growth, off the film's composition, with solid Si3N4 favoured", "350 to 375 °C": "self-limited growth", "400 °C": "self-limited growth, off the film's composition", "425 °C": "unlimited growth, off the film's composition, with solid C favoured", "450 to 575 °C": "unlimited growth, off the film's composition, with solid C favoured; the precursor by itself deposits more if its residues can form RuC (which is unstable to its elements at 300 °C, and so stands for an impure film)", "600 to 650 °C": "unlimited growth, off the film's composition, with solid C favoured"}}, "one_simulated_cycle": {"about": "Cycle 98 of rev-vdW-DF2's simulation at 375 °C, on each nm². Only the largest amounts are given.", "doses": [{"dose": "Ru(Me-amd)2(CO)2", "gases_given_off_less_taken_up": {"H2(g)": 8.1, "CO(g)": 2.8, "HCN(g)": 1.8, "Ru(Me-amd)2(CO)2(g)": -1.4, "CH3NCCH2(g)": 1.1, "C2H2(g)": 0.37, "CH3CHNCH3(g)": 0.038}, "left_after_its_purge": {"N*": 2.9, "C2*": 2.4, "CHC*": 0.056}, "change_in_solids": {"RuSi(s)": -1.3, "Ru(s)": 0.92, "Ru4Si3(s)": 0.4}}, {"dose": "SiCl4", "gases_given_off_less_taken_up": {"SiCl4(g)": -1.1, "HCl(g)": 0.053, "SiCl2(g)": 0.014, "N2(g)": 0.007}, "left_after_its_purge": {"Cl*": 4.0, "N*": 2.9, "C2*": 2.4, "SiCl3*": 0.097}, "change_in_solids": {"RuSi(s)": 1.5, "Ru(s)": -0.81, "Ru4Si3(s)": -0.15}}, {"dose": "H2", "gases_given_off_less_taken_up": {"H2(g)": -11, "HCl(g)": 4.3, "NH3(g)": 2.5, "C2H4(g)": 2.4, "CH4(g)": 0.048, "HCN(g)": 0.046, "C2H2(g)": 0.034}, "left_after_its_purge": {"N*": 0.39}, "change_in_solids": {"RuSi(s)": 0.26, "Ru4Si3(s)": -0.053, "Ru(s)": -0.045}}]}, "simulated_window_up_to_400_°C": {"rev-vdW-DF2": "350 to 375 °C", "r²SCAN+rVV10": "none", "optB88-vdW": "350 to 400 °C", "RPBE": "none", "agreement": "The functionals disagree on whether there is one.", "rev-vdW-DF2, if every adsorbate crowds every other": "none", "rev-vdW-DF2, if a metal atom can join or leave the film with one halogen, as at a kink": "350 to 375 °C", "what the precursor's own deposition leaves of each window if its carbon can also become graphite with no barrier": {"rev-vdW-DF2": "350 to 375 °C", "optB88-vdW": "350 to 400 °C"}, "caveat": "Within rev-vdW-DF2's window, a long dose of the precursor by itself favours solid C. It might go on decomposing on that solid, which the model can't show, so a real window may end far lower.", "solids_within_a_cycle": "At 375 °C rev-vdW-DF2 favours solid C after Ru(Me-amd)2(CO)2, by 1.12 eV an atom; and C after SiCl4, by 1.10 eV an atom. The model keeps such atoms on top, for another dose to remove, so a real film may be less pure, or that solid.", "self-limited growth, without the window's other conditions": {"rev-vdW-DF2": "225 to 400 °C", "r²SCAN+rVV10": "275 to 400 °C", "optB88-vdW": "225 to 400 °C", "RPBE": "none"}}}